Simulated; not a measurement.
{"formula": "Fe3TeO8", "space_group": "P2", "property": "band gap and magnetic moments under pressure", "method": {"name": "r²SCAN+U (U = 2.5 eV on Fe), from cells of slightly less and more volume with the shape and atoms relaxed, at 0 K", "program": "dft", "known_error": "In our tests of r²SCAN on nine mostly stiff crystals without moments, the gap's dE/d ln V was on average 1.0 eV from the measured one and its dE/dP 7 meV per GPa, though a soft crystal's error per GPa can be many times that, and those tests say nothing of a magnet's slopes."}, "notes": ["The slopes leave out spin–orbit coupling, which can change them.", "The remaining notes are on the crystal's structure and ground state.", "In our tests on oxides, the gap in r²SCAN with a U missed measured ones by 0.5 eV on average, and was about as often too wide as too narrow.", "r²SCAN+U can choose the wrong magnetic order, or give one to a crystal that really has none."], "values": {"gap_slope_with_pressure_meV_per_GPa": 8.8, "gap_slope_with_log_volume_eV": -1.68, "least_direct_gap_slope_with_log_volume_eV": -2.07, "log_moment_slope_with_log_volume": 0.17, "hydrostatic_bulk_modulus_GPa": 191}, "structure": {"cell": {"a": 4.554, "b": 5.546, "c": 4.953, "beta": 90.86}, "sites": [["Fe", "1a", 0, 0, 0], ["Fe", "1b", 0, 0.3188, 0.5], ["Fe", "1c", 0.5, 0.4798, 0], ["Te", "1d", 0.5, 0.8096, 0.5], ["O", "2e", 0.2098, 0.275, 0.8165], ["O", "2e", 0.247, 0.0443, 0.334], ["O", "2e", 0.2741, 0.7759, 0.8206], ["O", "2e", 0.269, 0.5507, 0.3315]], "relaxed_in": "r²SCAN+U (U = 2.5 eV on Fe)", "starting_structure": "a calculated one from the Alexandria database"}, "ground_state": {"method": "r²SCAN+U", "program": "dft", "energy_above_hull_meV_per_atom": 71, "band_gap_eV": 0.25, "band_gap_with_spin_orbit_eV": 0.25, "magnetic_order": "ferrimagnetic"}, "notes_on_the_results": {"notes": ["With 1% less and more volume (steps of 0.01 in ln V), and the shape and atoms relaxed, in the same magnetic order, the pressure changes by +1.96 and −1.87 GPa, which is a bulk modulus of 191 GPa. Each 1% of volume changes a by 0.36%, b by 0.35% and c by 0.29%, and the angles too.", "The r²SCAN+U gap changes by +17 meV when squeezed and by −17 meV when stretched, so dE/d ln V is −1.68 eV and dE/dP is 8.8 meV per GPa.", "The least direct gap changes by +20 meV when squeezed and by −21 meV when stretched, so its dE/d ln V is −2.07 eV and its dE/dP is 10.8 meV per GPa.", "The integral of the spin density's size, which is 1.09 μB per atom, changes by −0.17% when squeezed and by +0.16% when stretched, so d ln m/d ln V is 0.17. The net moment doesn't change."]}, "run_times": {"this_property": ["r²SCAN+U relaxation in a fixed cell, 7 runs (12 atoms, 300 k-points, spin-polarised): from 22 s (1 step) to 55 s (6 steps) on 16 vCPUs (AMD EPYC), summing to 4.9 min.", "r²SCAN+U single point with band energies, 3 runs (12 atoms, 300 k-points, spin-polarised): from 32 s (bands at 274 k-points) to 49 s (bands at 294 k-points) on 16 vCPUs (AMD EPYC), summing to 1.9 min.", "Together these used 1.8 vCPU-hours."]}}